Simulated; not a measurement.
{"formula": "Pd2ZnSi", "space_group": "Cmcm", "property": "orbital make-up of the electronic states", "method": {"name": "r²SCAN, with Löwdin's projections of the states", "program": "our DFT code", "known_error": "In our tests on 61 crystals, our DFT code and VASP agreed within 0.05 eV on a centre and 1 point on a share nine times in ten, but another choice of orbitals often changes a share by 10 to 60% of itself, and typically moves a centre by 0.1 eV, or by 0.3 for an early metal's d and 0.7 for a metal's p."}, "notes": ["Our DFT code projects the states on free atoms' orbitals, made orthogonal by Löwdin's method, and our own script averages over energy, so counts and shares are approximate.", "A shell's centre is the mean energy of the middle 80% of its filled states, over all its element's atoms, and its marks are the means around their 10% and 90% points. Its count includes its share of the bonds, so a formally empty shell has one too.", "In our tests against measurement (in arXiv:1505.05245 and arXiv:2007.11150), r²SCAN put the d states of Zn and Cd 1.6 to 3.2 eV too high.", "Energies are from the Fermi level, and states are counted down to −12 eV, or −17 for Zn 3d and Si 3p. A shell may have gaps between its marks, so its centre is a mean and needn't be a level. Weight in a distant band can pull a mark far out, and the centre too.", "Densities of states are of both spins, and are converged to about 5%, except beside narrow peaks and in dips. Those at the Fermi level are averaged over about 0.1 eV, so beside a steep edge they take in its tail.", "The rest of the states lies in shells that aren't named, such as most elements' outer s, or in no orbital, as between the atoms. Most metals' empty p shells aren't projected on, so their neighbours' counts and shares take in part of that weight."], "values": {"filled_shells": {"Pd 4d": {"electrons_per_atom": 9.4, "centre_eV": -4.01, "lower_mark_eV": -6.2, "upper_mark_eV": -2.1}, "Zn 3d": {"electrons_per_atom": 10.0, "centre_eV": -7.7, "lower_mark_eV": -8.0, "upper_mark_eV": -7.0}, "Si 3p": {"electrons_per_atom": 2.9, "centre_eV": -4.76, "lower_mark_eV": -7.9, "upper_mark_eV": -0.9}}, "states_at_the_fermi_level_per_eV_per_atom": 0.23, "mean_states_per_eV_per_atom_in_ranges_from_the_fermi_level": {"−1.5 to 0 eV": 0.32, "−0.3 to 0 eV": 0.26, "0 to 0.3 eV": 0.2, "0 to 1.5 eV": 0.25}, "shares_at_the_fermi_level_percent": {"Pd 4d": 34, "Si 3p": 31, "Zn 3d": 1, "the rest": 35}, "states_at_the_fermi_level_per_eV_per_atom_of_its_element": {"Pd 4d": 0.15, "Zn 3d": 0.005, "Si 3p": 0.28}}, "structure": {"cell": {"a": 3.016, "b": 10.548, "c": 7.156}, "sites": [["Pd", "8f", 0, 0.1335, 0.0405], ["Zn", "4c", 0, 0.4738, 0.25], ["Si", "4c", 0, 0.7498, 0.25]], "relaxed_in": "r²SCAN", "starting_structure": "a calculated one from the Alexandria database"}, "ground_state": {"method": "r²SCAN", "program": "our DFT code", "energy_above_hull_meV_per_atom": 39, "magnetic_order": "none"}, "notes_on_the_results": {"notes": ["Within 1.5 eV of the Fermi level the density of states, per eV and atom and averaged over about 0.1 eV, is highest (0.41) at −1.35 eV. Within 1.5 eV of the Fermi level it is lowest (0.19) at +0.10 eV."]}, "run_times": {"this_property": ["Our DFT code, r²SCAN single point with density of states (8 atoms, 720 k-points, 4,761-point k-mesh for the density of states): 28 s on 16 vCPUs (AMD EPYC)."]}}